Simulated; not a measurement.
{"formula": "Ni2PtCu2Ga2", "space_group": "C2/m", "property": "orbital make-up of the electronic states", "method": {"name": "r²SCAN, with Löwdin's projections of the states", "program": "our DFT code", "known_error": "In our tests on 61 crystals, our DFT code and VASP agreed within 0.05 eV on a centre and 1 point on a share nine times in ten, but another choice of orbitals often changes a share by 10 to 60% of itself, and typically moves a centre by 0.1 eV, or by 0.3 for an early metal's d and 0.7 for a metal's p."}, "notes": ["Our DFT code projects the states on free atoms' orbitals, made orthogonal by Löwdin's method, and our own script averages over energy, so counts and shares are approximate.", "A shell's centre is the mean energy of the middle 80% of its filled states, over all its element's atoms, and its marks are the means around their 10% and 90% points. Its count includes its share of the bonds, so a formally empty shell has one too.", "Energies are from the Fermi level, and states are counted down to −12 eV, or −17 for Ga 4s and Ga 4p. A shell may have gaps between its marks, so its centre is a mean and needn't be a level. Weight in a distant band can pull a mark far out, and the centre too.", "Densities of states are of both spins, and are converged to about 5%, except beside narrow peaks and in dips. Those at the Fermi level are averaged over about 0.1 eV, so beside a steep edge they take in its tail.", "The rest of the states lies in shells that aren't named, such as most elements' outer s, or in no orbital, as between the atoms. Most metals' empty p shells aren't projected on, so their neighbours' counts and shares take in part of that weight.", "These states are calculated without spin–orbit coupling, which would split Pt 5d."], "structure": {"cell": {"a": 7.997, "b": 3.636, "c": 6.074, "beta": 97.61}, "sites": [["Ni", "4i", 0.1396, 0, 0.4339], ["Pt", "2a", 0, 0, 0], ["Cu", "4i", 0.4278, 0, 0.3034], ["Ga", "4i", 0.2852, 0, 0.8127]], "relaxed_in": "r²SCAN", "starting_structure": "a calculated one from the Alexandria database"}, "values": {"filled_shells": {"Ni 3d": {"electrons_per_atom": 8.9, "centre_eV": -1.65, "lower_mark_eV": -3.7, "upper_mark_eV": -0.5}, "Pt 5d": {"electrons_per_atom": 9.0, "centre_eV": -3.74, "lower_mark_eV": -5.8, "upper_mark_eV": -1.5}, "Cu 3d": {"electrons_per_atom": 9.7, "centre_eV": -3.15, "lower_mark_eV": -4.5, "upper_mark_eV": -1.6}, "Ga 4s": {"electrons_per_atom": 1.2, "centre_eV": -7.43, "lower_mark_eV": -10.1, "upper_mark_eV": -2.2}, "Ga 4p": {"electrons_per_atom": 2.5, "centre_eV": -4.29, "lower_mark_eV": -8.0, "upper_mark_eV": -0.9}}, "states_at_the_fermi_level_per_eV_per_atom": 0.46, "mean_states_per_eV_per_atom_in_ranges_from_the_fermi_level": {"−1.5 to 0 eV": 1.16, "−0.3 to 0 eV": 0.57, "0 to 0.3 eV": 0.4, "0 to 1.5 eV": 0.31}, "shares_at_the_fermi_level_percent": {"Ni 3d": 48, "Ga 4p": 20, "Cu 3d": 8, "Pt 5d": 7, "Ga 4s": 5, "the rest": 12}, "states_at_the_fermi_level_per_eV_per_atom_of_its_element": {"Ni 3d": 0.78, "Pt 5d": 0.22, "Cu 3d": 0.13, "Ga 4s": 0.077, "Ga 4p": 0.32}}, "ground_state": {"method": "r²SCAN", "program": "our DFT code", "energy_above_hull_meV_per_atom": 75, "magnetic_order": "none"}, "notes_on_the_results": {"notes": ["Within 1.5 eV of the Fermi level the density of states, per eV and atom and averaged over about 0.1 eV, is highest (1.66) at −0.85 eV. Within 1.5 eV of the Fermi level it is lowest (0.27) at +1.30 eV."]}, "run_times": {"this_property": ["Our DFT code, r²SCAN single point with density of states (7 atoms, 726 k-points, 4,400-point k-mesh for the density of states): 39 s on 16 vCPUs (AMD EPYC)."]}}